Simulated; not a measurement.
{"formula": "Rb5Co2O4", "space_group": "P-1", "property": "effective masses", "method": {"name": "r²SCAN without spin–orbit coupling or phonons, as the bare bands' conductivity masses, averaged over each edge's carriers at 300 K", "program": "The DFT code and BoltzTraP2 26.3.1", "known_error": "We have no test on magnets or on bands as narrow as its electrons' and holes', whose masses depend strongly on the functional, and whose real carriers often hop as small polarons."}, "notes": ["A carrier's mass is the harmonic mean over directions.", "The distance to the next band is the least at one k-point, among the states within 0.1 eV of the edge.", "The moments are held in their order, which a real crystal may have lost at 300 K. Another order, even of nearly the same energy, can halve or double a heavy mass.", "Values are capped at 50 mₑ. A heavier mass is only rough, and the interpolation's noise can make it far too light.", "Coordinates of k are in the reciprocal axes of the conventional cell.", "The remaining notes are on the crystal's structure and ground state.", "r²SCAN can choose the wrong magnetic order, or give one to a crystal that really has none.", "r²SCAN puts the magnetic metals Cr, Fe and Co too low in energy beside many of their compounds, so this crystal's energy above the hull may be too high."], "caution": "Some of these results are doubtful; see the notes after them.", "values": {"electron_mass_mₑ": 29, "electron_masses_by_direction_mₑ": {"along b": 9.9, "at 13° from the normal to the bc plane": "over 50", "at 3° from the normal to the ab plane": "over 50"}, "electron_density_of_states_mass_mₑ": 18, "effective_density_of_conduction_states_at_300_K_per_cm3": 1.9e+21, "conduction_bottom_at": "zone-boundary point k = (0, 0.5, 0)", "distance_to_the_next_conduction_band_of_its_spin_eV": 0.31, "hole_mass_mₑ": "over 50", "hole_masses_by_direction_mₑ": {"at 11° from [110]": "over 50", "at 8° from [1−10]": "over 50", "at 6° from the normal to the ab plane": "over 50"}, "hole_density_of_states_mass_mₑ": 31, "effective_density_of_valence_states_at_300_K_per_cm3": 4.3e+21, "valence_top_at": "zone-boundary point k = (0, 0, 0.5)", "distance_to_the_next_valence_band_of_its_spin_eV": 0.01}, "structure": {"cell": {"a": 6.932, "b": 9.193, "c": 9.569, "alpha": 62.03, "beta": 90, "gamma": 71.86}, "sites": [["Rb", "2i", 0.0989, 0.1692, 0.2215], ["Rb", "2i", 0.0985, 0.5607, 0.2223], ["Rb", "2i", 0.2664, 0.9513, 0.9762], ["Rb", "2i", 0.384, 0.3559, 0.6362], ["Rb", "2i", 0.3765, 0.8342, 0.6146], ["Co", "2i", 0.0171, 0.2078, 0.5791], ["Co", "2i", 0.39, 0.4248, 0.971], ["O", "2i", 0.1838, 0.8027, 0.3082], ["O", "2i", 0.2312, 0.2076, 0.4808], ["O", "2i", 0.3167, 0.2663, 0.9558], ["O", "2i", 0.3143, 0.6441, 0.9489]], "relaxed_in": "r²SCAN", "starting_structure": "a calculated one from the Materials Project"}, "ground_state": {"method": "r²SCAN", "program": "dft", "energy_above_hull_meV_per_atom": 4, "magnetic_order": "antiferromagnetic"}, "notes_on_the_results": {"notes": ["Electrons, whose edge lies at the zone-boundary point k = (0, 0.5, 0): 9.86 mₑ along b, 780 at 13° from the normal to the bc plane and 1900 at 3° from the normal to the ab plane, with a harmonic mean of 29.1. Their density-of-states mass, with all bands and valleys, is 17.7 mₑ. At the edge's own wavevector, the next band of its spin lies 0.38 eV higher. Among the states within 0.1 eV of the edge, that vertical distance falls to about 0.31 eV.", "The valence band comes within 0.02 eV of its top at the zone-boundary point k = (0, 0.5, 0) too.", "Holes, whose edge lies at the zone-boundary point k = (0, 0, 0.5): 300 mₑ at 11° from [110], 480 at 8° from [1−10] and 2200 at 6° from the normal to the ab plane, with a harmonic mean of 510. Their band comes within 0.02 eV of that edge at the zone-boundary point k = (0, 0.5, 0), where the gap counts as direct. Their density-of-states mass, with all bands and valleys, is 31.1 mₑ. At the edge's own wavevector, the next band of its spin lies 0.03 eV lower. Among the states within 0.1 eV of the edge, that vertical distance falls to about 0.01 eV.", "HSE06 puts the conduction bottom at Γ, so the electrons' masses may differ from these.", "HSE06 puts the valence top at Γ, so the holes' masses may differ from these.", "The gap of these bands, 0.80 eV, is well under HSE06's, 2.64, but HSE06 can overstate the gaps of such compounds, so either may be the nearer.", "The remaining notes are on the crystal's structure and ground state.", "Without a U, the gap in r²SCAN of a compound with moments on an open d shell can be several times too narrow."]}, "run_times": {"this_property": ["r²SCAN single point with band energies, 5 runs (22 atoms, 96 k-points, spin-polarised): from 2.4 min (bands at 2 k-points) to 7.0 min (bands at 320 k-points) on 16 vCPUs (AMD EPYC), summing to 20 min.", "BoltzTraP2, band interpolation and Boltzmann transport (22 atoms, 10 bands, 87 irreducible k-points): 4 s on 4 vCPUs (Intel Xeon).", "Together these used 5.3 vCPU-hours."]}}